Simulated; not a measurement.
{"formula": "Ce5ON4", "space_group": "Immm", "property": "Bader charges", "method": {"name": "r²SCAN, with Bader's analysis of the density", "program": "our DFT code", "known_error": "In our tests on over 100 crystals, our DFT code's and VASP's mean charges of an element differed by 0.01 e in the median, and by about 0.3 e at most, in perchlorates, where our DFT code's match a calculation with all the electrons."}, "notes": ["A Bader charge is not an oxidation state: in a salt it's usually smaller, and in an alloy it also counts how the atoms share the space.", "Our own script averages the atoms' charges, and gives any maximum of the density on a bond between two like atoms of a non-metal or metalloid to those atoms.", "Electrons between the atoms, as in an electride, count as an atom's unless the density has a maximum there.", "The remaining notes are on the crystal's structure and ground state.", "r²SCAN leaves the 4f electron of trivalent Ce at the Fermi level, which can make an insulator a metal. A partly filled 4f shell has several states in r²SCAN, and a calculation can end in one that is up to 0.1 eV per atom above the lowest.", "r²SCAN can give a metal moments that are too large, or that the real one lacks, and can choose the wrong order."], "caution": "The crystal's structure or ground state is in some doubt; see the notes after the results.", "structure": {"cell": {"a": 3.586, "b": 5.085, "c": 17.937}, "sites": [["Ce", "2a", 0, 0, 0], ["Ce", "4i", 0, 0, 0.2], ["Ce", "4i", 0, 0, 0.3981], ["O", "2d", 0.5, 0, 0.5], ["N", "4j", 0.5, 0, 0.0992], ["N", "4j", 0.5, 0, 0.3021]], "relaxed_in": "r²SCAN", "starting_structure": "a calculated one from the Alexandria database"}, "values": {"mean_charges_e": {"Ce": 1.71, "O": -1.43, "N": -1.78}, "mean_basin_volumes_Å3": {"Ce": 18.5, "O": 12.9, "N": 14.6}}, "ground_state": {"method": "r²SCAN", "program": "our DFT code", "energy_above_hull_meV_per_atom": 4, "magnetic_order": "antiferromagnetic", "kind_of_order_is_decided_in_this_method": false}, "notes_on_the_results": {"notes": ["The remaining notes are on the crystal's structure and ground state.", "The magnetic order is undecided, since the lowest states are too close to rank with confidence."]}, "run_times": {"this_property": ["Our DFT code, r²SCAN single point with Bader charges (20 atoms, 400 k-points, spin-polarised): 7.9 min on 16 vCPUs (Intel Xeon)."]}}